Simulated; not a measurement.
{"material": "amorphous Ga₀.₆Al₀.₄O₁.₅ on monolayer MoS₂", "family": "amorphous insulators on monolayer channels", "design": {"channel": "MoS2", "host": "Ga", "guest": "Al", "share": 0.4, "nitrogen": 0}, "what": "band alignment of amorphous Ga₀.₆Al₀.₄O₁.₅ and monolayer MoS₂, as the mean of 16 stacks", "method": "A stack is periodic, with one perfect trigonal prismatic sheet of 12 formula units between the two faces of a film of the insulator. The film was melted and quenched alone by the learned potential PET-MAD, with every mass set to 25 u, and four hydrogens on each face, which extra anions balance (two H₂O in an oxide). Restraints kept it within 21 Å, the anions apart, and each hydrogen on an anion near its face. That potential, with D3's dispersion, laid the sheet on the film and set the stack's height. Then r²SCAN+rVV10 relaxed its atoms for up to about eight steps at Γ, and r²SCAN at one other k-point lined up the sheet and the film's middle by the potentials at their atoms. The insulator's edges are medians over 6 cells of the glass alone, which PET-MAD quenched and r²SCAN relaxed. They are from PBE0 with 1/ε∞ of exact exchange, in one snapshot of PET-MAD's zero-point and 300 K vibrations. The sheet is cut from the 2H crystal, as r²SCAN+rVV10 relaxes that. Its edges are the free sheet's in HSE06, each moved as spin–orbit coupling moves r²SCAN's. The code is our DFT code, but for the crystal, the spin–orbit shifts and the glass's ε∞, which are VASP's. The optical permittivity is from r²SCAN in VASP.", "check_against_measurements": {"summary": "This method failed its check, against 20 barriers for holes by photoemission on MoS₂ and WS₂ of one or more layers. A change of insulator was 1.31 eV off (root mean square), where 0.5 was allowed and predicting no change gives 1.28. The values were 1.0 eV off, and the worst, one each of TiO₂ and ZnO, 2.5 eV. Three changes of channel on silica were 0.95 eV off, against 0.57. Six conduction edges by internal photoemission were from 0.4 eV too low to 1.4 eV too high. These figures are from before hydrogen was tethered to the anions in the melt. The channel's gap, which the barrier for electrons subtracts, is unchecked, as are the density, the permittivity and the bonds.", "properties": {}}, "caveats": ["The barriers rest on the dipoles of the film's faces, which the potential and the assumed amount of hydrogen set, and the standard errors leave that out. The potential feels no long-range field, and nothing keeps a film unpolarised. So a stack's barriers are for the film's middle, between faces whose own can differ by 2 eV. An insulator that is grown on a sheet may meet it quite differently, and its screening of the sheet's gap isn't included.", "A stack has a gap if r²SCAN gives it over 0.3 eV at its one k-point. The others are averaged in, and the mean is unsound if they are the majority.", "By our own rule, a cell is partly crystallised if its cations' strongest Bragg peak is over half a perfect crystal's. Glassy ones have 0.15 to 0.4 of it, and some lie between.", "The hybrid's gaps of these glasses can miss those of real films by about 2 eV either way. Silica's is 9.9 eV against a measured 8.9 (Afanas'ev and Stesmans, 2000).", "The quick quench leaves defects in some films, such as molecules of water, or silicon with under four anions."], "percent_of_stacks_with_a_gap": 100.0, "channel_gap_ev": 2.088, "values": {"electron_barrier_ev": 0.703, "hole_barrier_ev": 2.592, "insulator_gap_ev": 5.384, "density_g_cm3": 4.226, "optical_permittivity": 3.096}, "standard_errors_of_sampling": {"electron_barrier_ev": 0.081, "hole_barrier_ev": 0.107, "insulator_gap_ev": 0.097, "density_g_cm3": 0.053, "optical_permittivity": 0.029}, "standard_deviation_between_stacks_ev": 0.295, "with_the_glass_edges_from": {"r2scan": {"electron_barrier_ev": -0.078, "hole_barrier_ev": 1.028}, "hse06": {"electron_barrier_ev": 0.25, "hole_barrier_ev": 1.843}, "dielectric_dependent_pbe0_at_rest": {"electron_barrier_ev": 0.844, "hole_barrier_ev": 2.742}}, "partly_crystallised_but_counted_with_the_rest": {"stacks": "0 of 16", "cells_of_the_glass": "0 of 6"}, "estimate_for_four_sheets": {"how": "No such stack was calculated. Four free sheets' edges are placed by the potentials at their outermost sheet's atoms, in the monolayer's line-up. They are from a 6×6 k-mesh, which can widen the gap by about 0.1 eV.", "electron_barrier_ev": 0.711, "hole_barrier_ev": 3.132, "channel_gap_ev": 1.541}, "definitions": "The barrier for holes is the channel's valence edge less the insulator's, and that for electrons is the insulator's conduction edge less the channel's. By our own rule, the glass's valence edge passes over one filled level for every 20 anions, which in oxides usually puts it 0.2 to 0.7 eV under the highest, and with nitrogen can put it further. Its conduction edge passes over up to as many empty levels that are spread over fewer than ten atoms.", "run_times": ["r²SCAN and HSE06 on the channel in our DFT code, 2 runs (3 to 12 atoms): 8 to 30 s each on 16 vCPUs (AMD EPYC, Intel Xeon).", "melt, quench and vibrations of the glass with PET-MAD, 6 runs (125 atoms): 1,431 to 3,516 s each on 4 vCPUs (AMD EPYC, Intel Xeon).", "r²SCAN relaxation of the glass in our DFT code, 6 runs (125 atoms): 185 to 654 s each on 16 vCPUs (AMD EPYC, Intel Xeon).", "levels of the glass in our DFT code, once with HSE06 and twice with dielectric-dependent PBE0, 6 runs (125 atoms): 289 to 630 s each on 16 vCPUs (AMD EPYC, Intel Xeon).", "melt and quench of the film with PET-MAD, 16 runs (147 atoms): 2,215 to 3,009 s each on 4 vCPUs (AMD EPYC).", "relaxation of the sheet on the film with PET-MAD and D3, 16 runs (183 atoms): 546 to 911 s each on 4 vCPUs (AMD EPYC).", "r²SCAN+rVV10 relaxation of the stack in our DFT code, 16 runs (183 atoms): 69 to 355 s each on 16 vCPUs (AMD EPYC, Intel Xeon)."]}